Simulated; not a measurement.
{"property": "migration barrier of a dopant or an impurity", "host": "Cu2O", "host_structure": "cuprite", "guest": "B", "defect": "interstitial B", "charge": 1, "unpaired_electrons": 0, "choice_of_charge": "A rough first look in r²SCAN tried the charges +3, +1 and −1, and set aside +3, for which it had no lowest form that held its carriers. This one was taken as the lowest of the rest over part of the gap. It needn't be the stable one at a given Fermi level.", "definition": "The highest point of the lowest path that was found on which the guest can travel without end in at least one direction, counted from the defect's lowest form (a form is a relaxed local minimum), at a fixed charge and spin. As for diffusion in equilibrium, the path needn't pass through that form, though a guest that starts there has to get out of it first. The guest may take a host atom's site while that atom stays beside it (within 3.3 Å for the lowest form, unless the path has a lower one, and about 4.7 Å on the way, or 0.3 Å more in the larger cell). It leaves out the energy to form the defect, and any trapping at others.", "method": "Plane-wave PAW DFT in our DFT code, on the host's r²SCAN lattice, with the supercell fixed and all atoms free. Forms were relaxed from many starts and joined by climbing-image elastic bands, in r²SCAN at 420 eV, in 96 sites with one mean-value k-point. The search then went on from its low forms and hops in 192 sites with one mean-value k-point. In all it took 209 relaxations and 226 bands in r²SCAN. r²SCAN's barrier is from single points on the deciding structures, at 520 eV with 2×2×2 k-points. HSE06's adds to each of those the change from r²SCAN to HSE06 in the 96-site cell, where both relaxed the forms and the bands. HSE06 had no search of its own. The barrier has no spin polarisation. Single points at 420 eV, with the searches' k-points, then tested the lowest form and the highest saddle against r²SCAN's triplet and, if that lay under 2.5 eV above, against a start with opposite spins. Warnings about magnetism can come from those. A charged cell has a uniform background, and no correction, which would nearly cancel in a barrier. There is no zero-point, thermal, spin–orbit or added dispersion term.", "known_errors": "Against measured barriers of interstitials, r²SCAN missed 13 in covalent semiconductors, mostly silicon, by 0.11 eV on average (at worst 0.75 too low); 5 of H, Li and He in TiO₂, SnO₂ and In₂O₃ by 0.42 eV on average (at worst 1.15 too low); and 10 loosely measured ones, most in nitrides, by 0.43 eV on average (at worst 1.15 too low). HSE06 did about as well. None was of a halogen or in HfO₂, ZrO₂ or Al₂O₃, and a measured barrier can include trapping or be along a harder direction. The search can miss a lower form or path. A second one, with other random starts and twice the effort, moved 3 of 97 barriers by over 0.1 eV. VASP, on the same structures, came within 0.02 eV of 18 r²SCAN barriers of closed-shell defects in hosts with a gap, on average, and 0.11 at worst.", "doubts": ["Some of these results are doubtful; see the notes after them."], "migration_barrier_eV": {"r2SCAN": 1.25, "HSE06": null}, "r2SCAN_barrier_is_for_travel": "in all three dimensions", "why_null": {"HSE06": "In the smaller cell the highest point of its hop was an end that had to be held in place, so HSE06's change wasn't taken at a saddle."}, "directions": {"about": "These are r²SCAN's as relaxed, and those by extent count from form A. Directions and planes are in the conventional cell, and stand for their equivalents, which together may span more dimensions than one path does. All but the lowest had a lighter search, and so are upper bounds.", "r2SCAN_barriers_by_extent_of_travel_eV": {"in all three dimensions": 1.22}, "if_it_never_rests_on_a_host_site": {"r2SCAN_barrier_eV": 1.15, "from_a_form_whose_r2SCAN_energy_is_eV": 0.07, "which_is": "B 0.3 Å from a site of Cu, with a displaced O atom 1.3 Å from it, and a host atom on another element's site. Nearest to the guest are 3 O at 1.33 to 1.43 Å."}}, "path": {"about": "Structures and energies here are r²SCAN's as relaxed, before the final single points, and energies count from form A. A letter stands for all of a form's copies by symmetry, and a hop may be taken either way. Up to five of the lowest forms are listed, with those on the path. Other atoms than those named may lie well off their sites.", "forms": {"A": {"r2SCAN_energy_eV": 0.0, "is": "B on a site of Cu, with a displaced Cu atom 3.3 Å from it. Nearest to the guest are 3 O at 1.32 to 1.42 Å."}, "B": {"r2SCAN_energy_eV": 0.07, "is": "B 0.3 Å from a site of Cu, with a displaced O atom 1.3 Å from it, and a host atom on another element's site. Nearest to the guest are 3 O at 1.33 to 1.43 Å."}, "C": {"r2SCAN_energy_eV": 0.1, "is": "B 0.7 Å from a site of O, with a displaced O atom 1.4 Å from it, and a host atom on another element's site. Nearest to the guest are 3 O at 1.36 to 1.39 Å."}, "D": {"r2SCAN_energy_eV": 0.14, "is": "B on a site of Cu, with a displaced O atom 1.4 Å from it, and a host atom on another element's site. Nearest to the guest are 3 O at 1.36 to 1.42 Å."}, "E": {"r2SCAN_energy_eV": 0.16, "is": "B 0.6 Å from a site of O, with a displaced O atom 1.4 Å from it, and a host atom on another element's site. Nearest to the guest are 3 O at 1.37 to 1.39 Å."}, "F": {"r2SCAN_energy_eV": 0.2, "is": "B on a site of Cu, with a displaced Cu atom 3.3 Å from it. Nearest to the guest are 3 O at 1.33 to 1.42 Å."}, "G": {"r2SCAN_energy_eV": 0.23, "is": "B 0.4 Å from a site of Cu, with a displaced O atom 1.4 Å from it, and a host atom on another element's site. Nearest to the guest are 3 O at 1.34 to 1.44 Å."}, "H": {"r2SCAN_energy_eV": 0.28, "is": "B on a site of Cu, with a displaced O atom 1.3 Å from it, and a host atom on another element's site. Nearest to the guest are 3 O at 1.34 to 1.43 Å."}, "I": {"r2SCAN_energy_eV": 0.37, "is": "B 0.8 Å from a site of O, with a displaced Cu atom 2.3 Å from it. Nearest to the guest are 3 O at 1.34 to 1.41 Å."}, "J": {"r2SCAN_energy_eV": 0.42, "is": "B 0.9 Å from a site of O, with a displaced O atom 1.3 Å from it, and a host atom on another element's site. Nearest to the guest are 3 O at 1.34 to 1.43 Å."}, "K": {"r2SCAN_energy_eV": 0.83, "is": "B 0.5 Å from a site of Cu, with a displaced O atom 1.4 Å from it, and a host atom on another element's site. Nearest to the guest are 4 O at 1.42 to 1.56 Å."}, "L": {"r2SCAN_energy_eV": 1.01, "is": "B 0.7 Å from a site of Cu, with a displaced O atom 1.4 Å from it, and a host atom on another element's site. Nearest to the guest are 4 O at 1.42 to 1.54 Å."}, "M": {"r2SCAN_energy_eV": 1.03, "is": "B between the sites. Nearest to the guest are 4 O at 1.42 to 1.56 Å."}, "N": {"r2SCAN_energy_eV": 1.06, "is": "B 0.6 Å from a site of Cu, with a displaced O atom 1.4 Å from it, and a host atom on another element's site. Nearest to the guest are 4 O at 1.43 to 1.58 Å."}}, "hops": [{"hop": 1, "between": ["F", "A"], "largest_moves": "O by 1.1 Å and O by 1.1 Å", "r2SCAN_energies_along_it_eV": [0.2, 0.37, 0.48, 0.32, 0.15, 0.04, 0.0]}, {"hop": 2, "between": ["D", "F"], "largest_moves": "Cu by 1.9 Å and Cu by 1.2 Å", "r2SCAN_energies_along_it_eV": [0.14, 0.19, 0.16, 0.25, 0.37, 0.43, 0.32, 0.2]}, {"hop": 3, "between": ["D", "G"], "largest_moves": "Cu by 0.7 Å, O by 0.7 Å and Cu by 0.6 Å", "r2SCAN_energies_along_it_eV": [0.14, 0.16, 0.18, 0.23, 0.23]}, {"hop": 4, "between": ["G", "I"], "largest_moves": "O by 2.2 Å, Cu by 1.3 Å, B by 1.2 Å, O by 1.1 Å and O by 1.1 Å", "r2SCAN_energies_along_it_eV": [0.23, 0.3, 0.34, 0.48, 0.56, 0.54, 0.46, 0.41, 0.37]}, {"hop": 5, "between": ["J", "I"], "largest_moves": "Cu by 1.4 Å, O by 1.1 Å and B by 0.7 Å", "r2SCAN_energies_along_it_eV": [0.42, 0.46, 0.53, 0.41, 0.39]}, {"hop": 6, "between": ["J", "M"], "largest_moves": "O by 1.1 Å, B by 1.1 Å and O by 0.9 Å", "r2SCAN_energies_along_it_eV": [0.42, 0.45, 0.63, 0.89, 1.16, 1.05, 1.03]}, {"hop": 7, "between": ["H", "D"], "largest_moves": "O by 1.9 Å and O by 1.1 Å", "r2SCAN_energies_along_it_eV": [0.28, 0.32, 0.51, 0.6, 0.56, 0.5, 0.29, 0.2, 0.14]}, {"hop": 8, "between": ["H", "B"], "largest_moves": "Cu by 1.2 Å and Cu by 1.2 Å", "r2SCAN_energies_along_it_eV": [0.28, 0.29, 0.3, 0.25, 0.11, 0.07]}, {"hop": 9, "between": ["B", "L"], "largest_moves": "O by 1.4 Å and B by 0.6 Å", "r2SCAN_energies_along_it_eV": [0.07, 0.09, 0.2, 0.31, 0.32, 0.49, 0.84, 1.05, 1.22, 1.01], "is_the_highest": true}, {"hop": 10, "between": ["L", "N"], "largest_moves": "Cu by 1.1 Å and O by 1.0 Å", "r2SCAN_energies_along_it_eV": [1.01, 1.05, 1.13, 1.14, 1.2, 1.1, 1.06]}, {"hop": 11, "between": ["K", "N"], "largest_moves": "Cu by 1.6 Å", "r2SCAN_energies_along_it_eV": [0.84, 1.03, 1.13, 1.16, 1.09, 1.1, 1.11, 1.06]}, {"hop": 12, "between": ["N", "K"], "largest_moves": "Cu by 1.4 Å and Cu by 1.2 Å", "r2SCAN_energies_along_it_eV": [1.06, 1.1, 1.17, 1.15, 0.99, 0.83]}], "a_sequence_of_hops_that_repeats": [1, 2, 3, 4, 5, 6, 6, 5, 4, 3, 7, 8, 9, 10, 11, 12, 10, 9, 8, 7, 2, 1], "at_the_highest_saddle": "Nearest to the guest are 3 O at 1.36 to 1.46 Å and 1 O at 2.04 Å."}, "r2SCAN_as_relaxed_by_sites_in_the_supercell_eV": {"96": 1.66, "192": 1.22, "96, for the larger cell's form and saddle": 1.21}, "structures": {"about": "The cells are the host's r²SCAN ones. The atoms are those within 4.5 Å of the guest, in Å from it, as r²SCAN relaxed them. The saddle needn't lie beside the lowest form.", "space_group": "Pn-3m (224)", "conventional_cell_ang": [[4.246, 0.0, 0.0], [0.0, 4.246, 0.0], [0.0, 0.0, 4.246]], "supercell_ang": [[8.491, 8.491, 8.491], [-8.491, 8.491, -8.491], [-8.491, 8.491, 8.491]], "lowest_form": ["B 0.00 0.00 0.00", "O -0.74 0.78 -0.78", "O 1.38 -0.01 0.01", "O -0.66 -0.89 0.89", "Cu -1.90 0.01 2.03", "Cu -1.90 -2.03 -0.01", "Cu 2.31 1.58 0.37", "Cu 2.31 -0.37 -1.59", "Cu 0.30 -2.05 2.05", "Cu -0.63 2.06 -2.06", "Cu 0.14 2.10 2.13", "Cu 0.14 -2.13 -2.10", "Cu -2.36 2.21 0.06", "Cu -2.36 -0.06 -2.21", "Cu 1.74 1.97 -1.97", "O 1.35 0.93 2.94", "O 1.35 -2.94 -0.93", "O -1.01 3.12 1.07", "O -1.01 -1.07 -3.12", "Cu 2.68 -2.17 0.35", "Cu 2.68 -0.35 2.17", "O -3.37 1.15 -1.15", "Cu 0.09 4.09 -0.06", "Cu 0.09 0.06 -4.09", "Cu 0.25 -4.10 -0.01", "Cu 0.25 0.01 4.10", "Cu -4.30 0.04 -0.04", "Cu 4.38 -0.33 0.33", "O -3.04 1.03 3.07", "O -3.04 -3.07 -1.03"], "highest_saddle": ["B 0.00 0.00 0.00", "O -0.55 -0.35 1.19", "O 1.39 0.07 -0.11", "O -0.72 0.91 -0.88", "O -0.39 -1.80 -0.87", "Cu 0.63 -1.62 2.17", "Cu 2.28 0.45 1.52", "Cu -2.26 -1.34 0.91", "Cu 2.42 -1.47 -0.36", "Cu -1.92 2.14 -0.02", "Cu -1.93 0.17 -2.15", "Cu 0.18 2.14 -2.06", "Cu 0.39 -3.25 -0.05", "Cu 0.06 2.54 2.06", "Cu -2.48 0.59 2.21", "Cu 2.37 0.39 -2.46", "Cu -0.11 -2.09 -2.73", "Cu -2.10 -2.54 -1.09", "Cu 2.36 2.54 -0.27", "O 1.22 -0.77 -3.36", "O -1.06 1.56 3.14", "O 1.19 3.43 0.88", "O 3.43 1.53 -1.42", "Cu -4.01 0.26 0.29", "O -0.96 -2.64 2.94", "Cu 0.08 0.45 4.06", "Cu 0.19 0.32 -4.39"]}, "notes_on_the_results": {"doubts": ["The r²SCAN search in the smaller supercell gave a path whose top lies 0.4 eV above this path's highest saddle in that same cell. The larger one's search is lighter, so a still lower path is likelier than usual.", "At the lowest form or the saddle a carrier is only weakly bound, and spreads over much of the supercell.", "The lowest form's or the saddle's largest moves, in the smaller cell and then in HSE06, add up to over 0.8 Å, so HSE06's value is less sure."]}, "warnings_in_any_run_including_those_set_aside": {"cutoff_below_recommended": "The cutoff of 420 eV is below the recommended 500 eV.", "lost_moment": "An atom or the cell lost its initial magnetic moment.", "neb_end_point": "The first end point is at least 0.222 eV higher than another geometry on the same side of the energy maximum, so the barrier from this end point is underestimated.", "barrier_in_doubt": "The path is highest at an end point, so it has no barrier, to the accuracy of force_tolerance.", "gap_may_close": "The band gap may be spurious or overestimated because this calculation uses exact exchange with too few k-points."}, "run_times": ["a first look at one charge, with several r²SCAN relaxations side by side, in our DFT code (97 atoms): 482 s on 16 vCPUs (AMD EPYC).", "a stretch of the search, which is many r²SCAN relaxations and elastic bands, in our DFT code, 14 runs (97 to 193 atoms): 3,240 to 7,392 s each on 16 vCPUs (AMD EPYC).", "r²SCAN single point, in our DFT code, 2 runs (97 atoms): 34 to 40 s each on 16 vCPUs (AMD EPYC).", "r²SCAN single point, at the higher cutoff and on the finer mesh, in our DFT code, 7 runs (193 atoms): 341 to 448 s each on 16 vCPUs (AMD EPYC).", "relaxations in r²SCAN and then in HSE06, in our DFT code, 3 runs (97 atoms): 118 to 314 s each on 16 vCPUs (AMD EPYC).", "elastic bands in r²SCAN and then in HSE06, with their ends' relaxations, in our DFT code, 4 runs (97 atoms): 1,431 to 1,906 s each on 16 vCPUs (AMD EPYC).", "HSE06 single point, in our DFT code (97 atoms): 139 s on 16 vCPUs (AMD EPYC).", "r²SCAN single points that test a closed shell against spin-polarised states, in our DFT code (193 atoms): 635 s on 16 vCPUs (AMD EPYC).", "r²SCAN and HSE06 single points that test a closed shell against spin-polarised states, in our DFT code, 2 runs (97 atoms): 859 to 1,100 s each on 16 vCPUs (AMD EPYC)."]}